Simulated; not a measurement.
{"series": "Scattering at Cu(110), with roughness on the atoms' scale", "what_changes": "the roughness", "about": "These values are gathered from the members' own records, and the series may have further members that aren't given here. A pair of members is compared in the methods that have both. The methods disagree on it if two put it in opposite orders, each by more than any stated margin, and it's otherwise too close to tell if one is within that margin. Signs are counted likewise. A percentage is null where the mean size is within the margin. Agreement between methods doesn't show that they're right.", "quantities": [{"quantity": "drift_lost", "methods_and_checks": ["Plane-wave PAW DFT in the DFT code gave the probabilities with which the face reflects each Bloch state at the Fermi level of a half-infinite crystal into each other one. Boltzmann's equation then gave what that costs a current along the face, with the crystal's own band velocities and one mean free path for all states. Nothing is fitted. Structures were relaxed in r²SCAN (with rVV10 under a sheet), in cells about 1 nm wide, but for steps and ordered layers. A learned potential first relaxed any defects and roughness, and annealed or melted any cover that was laid at random, which may have ordered. All methods share those structures. Faces and their endings were chosen by their geometry, and not by their energies. drift_lost is 0 for a face that keeps every electron's velocity along it, and 1 for a diffuse one, and it passes 1 where electrons are turned back. One minus it is the specularity that gives a thick film the same resistivity under Fuchs' boundary condition on this crystal's own Fermi surface. That isn't the one that the free-electron formula would fit, nor the share that keeps its wavevector. The added resistivity times the thickness is for one such face on a film that is much thicker than the mean free path, and doesn't depend on that path. Both are means over the current's directions in the face, unless one is named. A point defect's cross-section is the rise in drift_lost over the flat bare face's, times the area for each defect. The atoms are frozen. Left out are roughness on scales beyond the cell, any conduction by surface states or by a covering layer itself, collisions while an electron lingers at the face, and a thin film's own quantised bands. This method missed its lab check. The main method differed from 14 measured rises in resistivity of thin single-crystal films, of 6 elemental metals, by a factor of 1.8 on average (all too low), with a guessed roughness or cover and the other face diffuse. In the one magnet it was over fourfold too low. It differed from 12 measured effects of covering or roughening a face by a factor of 2.0 on average, and on differences between one metal's covers did hardly better than predicting none. Nearly all of those measurements are from one laboratory. No compound has a firm check. Earlier calculations of scattering at faces missed too. For adsorbates in eight small cells, a cutoff of 570 eV, a thicker slab and a denser self-consistent mesh each moved drift_lost by at most 1.5%, four times the summed k-points by at most 3% (but one bare face's by 7%), and a deeper and finer relaxation by at most 6%. Cells 1.5 times as wide moved it by at most 3% for four rough faces and by +13% for an oxidised one, and raised four lone adsorbates' cross-sections by 0 to 23%. A smearing of 0.2 eV can itself change a face's reflections. Quantum wave packets, in tight-binding models fitted to DFT, were run on wide unrelaxed films 4 to 10 nm thick, with a lifetime of 15 fs. Their rise over the bulk's resistivity was the following multiple of this model's for the same finite film: 1.07 to 1.4 for rough Cu(111) and Cu(100), 1.4 to 1.6 for rough Rh(111), 1.6 to 2.4 for rough Mo(100), 0.8 to 0.9 for flat Cu(111), 1.2 to 1.3 for flat Rh(111), and 1.6 to 1.9 for flat Mo(100). On flat Cu(100) they gave a rise of 2 to 4%, where this model gives under 0.5%."], "members": [{"member": "flat and bare", "r²SCAN": 0.11, "PBEsol": 0.112, "LAK": 0.11}, {"member": "a quarter of a further layer, on random sites", "note": "A whole layer of the conductor is 1.26 Å thick.", "r²SCAN": 0.282, "PBEsol": 0.28, "LAK": 0.284}, {"member": "half of a further layer, on random sites", "note": "A whole layer of the conductor is 1.26 Å thick.", "r²SCAN": 0.329, "PBEsol": 0.324, "LAK": 0.334}, {"member": "three quarters of a further layer, on random sites", "note": "A whole layer of the conductor is 1.26 Å thick.", "r²SCAN": 0.27, "PBEsol": 0.267, "LAK": 0.275}, {"member": "about half of a further layer, on the sites nearest to one point", "note": "It has one in each 108 Å². A whole layer of the conductor is 1.26 Å thick.", "r²SCAN": 0.329, "PBEsol": 0.327, "LAK": 0.329}, {"member": "about one further layer's atoms, heaped two layers high about one point", "note": "It has one in each 108 Å². A whole layer of the conductor is 1.26 Å thick.", "r²SCAN": 0.51, "PBEsol": 0.508, "LAK": 0.507}, {"member": "half of a further layer, as a strip between two straight steps", "note": "A whole layer of the conductor is 1.26 Å thick. Its steps are about 14.3 Å apart.", "r²SCAN": 0.231, "PBEsol": 0.234, "LAK": 0.231}], "agreement": {"margin": 0.02, "all methods": {"on_each_member's_sign": {"agree": 7, "disagree": 0}, "on_each_pair's_order": {"agree": 19, "disagree": 0, "too_close_to_tell": 2}}, "PBEsol against r²SCAN": {"on_each_member's_sign": {"agree": 7, "disagree": 0}, "on_each_pair's_order": {"agree": 19, "disagree": 0, "too_close_to_tell": 2}, "mean_difference": -0.00129, "mean_absolute_difference_as_percent_of_the_mean_size": 0.9, "mean_absolute_difference_in_changes_between_members_as_percent_of_their_mean_size": 2.3}, "LAK against r²SCAN": {"on_each_member's_sign": {"agree": 7, "disagree": 0}, "on_each_pair's_order": {"agree": 19, "disagree": 0, "too_close_to_tell": 2}, "mean_difference": 0.00129, "mean_absolute_difference_as_percent_of_the_mean_size": 0.7, "mean_absolute_difference_in_changes_between_members_as_percent_of_their_mean_size": 2.5}}}]}